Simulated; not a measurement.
{"formula": "Cr2Mn4Ga3N3", "space_group": "C2/c", "property": "band gap", "method": {"name": "HSE06, without phonons or spin–orbit coupling", "program": "dft", "known_error": "In our tests HSE06 left no gap in two magnets that are measured to have one of about 1 eV or more."}, "notes": ["The calculation keeps the crystal's symmetry, so it could miss a gap that needs orbitals or charges to order, or atoms to pair.", "The remaining notes are on the crystal's structure and ground state.", "r²SCAN can give a metal moments that are too large, or that the real one lacks, and can choose the wrong order.", "r²SCAN's large moments on Mn made several metals' volumes over 5% too large in our tests."], "values": {"band_gap_eV": 0.0}, "structure": {"cell": {"a": 8.773, "b": 5.099, "c": 13.223, "beta": 102.75}, "sites": [["Cr", "8f", 0.0544, 0.0844, 0.9101], ["Mn", "8f", 0.1132, 0.4192, 0.0894], ["Mn", "8f", 0.2189, 0.4149, 0.4104], ["Ga", "4e", 0, 0.5779, 0.25], ["Ga", "8f", 0.1694, 0.0861, 0.2496], ["N", "4c", 0.25, 0.25, 0], ["N", "8f", 0.0805, 0.2411, 0.5001]], "relaxed_in": "r²SCAN", "starting_structure": "a calculated one from the Open Quantum Materials Database"}, "ground_state": {"method": "r²SCAN", "program": "dft", "energy_above_hull_meV_per_atom": 60, "band_gap_eV": 0.0, "magnetic_order": "antiferromagnetic"}, "run_times": {"this_property": ["HSE06 single point with band energies, 2 runs (24 atoms, 54 k-points, bands at 9 k-points, spin-polarised): 7.8 to 11 min each on 16 vCPUs (Intel Xeon).", "PBEsol+U single point, 6 runs (24 atoms, 9 k-points, spin-polarised): 25 to 34 s each on 4 vCPUs (Intel Xeon), summing to 3.1 min.", "PBEsol+U search for the lowest filling of the orbitals (24 atoms, 9 k-points, spin-polarised, light settings): 46 s on 4 vCPUs (Intel Xeon).", "Together these used 5.2 vCPU-hours."]}}